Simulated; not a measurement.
{"formula": "Zr4GaSi", "space_group": "I422", "property": "surface energy and work function", "of": {"face": "(1 1 0)", "terminations": ["2 Zr, with Zr at 1.47 Å beneath it as cut", "Zr, with GaSi at 0.89 Å beneath it as cut"]}, "method": {"name": "r²SCAN on a slab", "program": "dft", "known_error": "In our r²SCAN tests, work functions were 0.2 eV too low on average and up to 0.7 (37 faces of 16 crystals), and five elements' mean surface energies within 21% of measurement; compounds' are untested."}, "notes": ["The surface stress is rough: in our test on one face of a metal, it went from 0.8 to 1.9 N/m with the mesh and the thickness.", "The cut breaks 35.5 Zr–Zr (2.93 to 3.56 Å), 7.9 Zr–Ga (2.85 Å) and 7.9 Zr–Si (2.85 Å) bonds per nm², for the two new faces together.", "The slab's two sides differ, so its energy and stress are their means, and any pair of numbers is in the order of the terminations.", "The slab is bare and stoichiometric. A learned potential (PET-OMat) chose its cut and starting positions, from which r²SCAN relaxed it, with its middle held. A reconstruction may have been missed, and no other thickness was tried."], "structure": {"cell": {"a": 6.666, "c": 5.371}, "sites": [["Zr", "8j", 0.1556, 0.6556, 0.25], ["Ga", "2a", 0, 0, 0], ["Si", "2b", 0, 0, 0.5]], "relaxed_in": "r²SCAN", "starting_structure": "a calculated one, made by putting other elements into a structure from the Materials Project or the Crystallography Open Database and relaxing it with the learned potential PET-OMat", "slab": {"atoms": 18, "thickness_A": 14.1, "surface_cell": {"a": 5.37, "b": 5.42, "gamma": 60.3}}}, "values": {"mean_surface_energy_J_per_m2": 2.16, "work_function_eV": [3.27, 3.18], "mean_tensile_surface_stress_averaged_over_directions_N_per_m": 1.7, "outer_atoms_move_out_from_slab_middle_A": [{"Zr": -0.12}, {"Zr": -0.2}]}, "ground_state": {"method": "r²SCAN", "program": "dft", "energy_above_hull_meV_per_atom": 2, "magnetic_order": "none"}, "run_times": {"this_property": ["The learned potential PET-OMat, first guess at the structure, which DFT may not use (6 atoms): 8 s on 4 vCPUs (Intel Xeon).", "The learned potential PET-OMat, screening and relaxations of candidate slabs, 3 runs (at most 112 atoms): from 27 s (1 face) to 2.5 min (13 faces) on 16 vCPUs (AMD EPYC), summing to 3.5 min.", "r²SCAN relaxation in a fixed cell, 4 runs (cell with vacuum): from 53 s (30 atoms, 42 k-points, 5 steps) to 3.6 min (60 atoms, 21 k-points, 5 steps) on 16 vCPUs (Intel Xeon), summing to 6.3 min.", "r²SCAN single point, 5 runs: from 30 s (12 atoms, 1,100 k-points) to 4.0 min (60 atoms, 55 k-points, cell with vacuum) on 16 vCPUs, summing to 7.8 min.", "r²SCAN single point, 3 runs (6 atoms): from 64 s (1,600 k-points) to 2.3 min (1,980 k-points) on 4 vCPUs (Intel Xeon), summing to 5.2 min.", "Together these used 5.0 vCPU-hours.", "These runs were for 4 cuts of its faces together."]}}